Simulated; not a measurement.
{"formula": "Ba2SrMoO6", "space_group": "P2_1/c", "property": "band gap under pressure", "method": {"name": "r²SCAN, from cells of slightly less and more volume with the shape and atoms relaxed, at 0 K", "program": "dft", "known_error": "In our tests of r²SCAN on nine mostly stiff crystals without moments, the gap's dE/d ln V was on average 1.0 eV from the measured one and its dE/dP 7 meV per GPa, though a soft crystal's error per GPa can be many times that."}, "notes": ["The remaining notes are on the crystal's structure and ground state.", "The gap in r²SCAN is typically 20 to 30% too narrow, by our tests."], "caution": "Some of these results are doubtful; see the notes after them.", "values": {"gap_slope_with_pressure_meV_per_GPa": 3.9, "gap_slope_with_log_volume_eV": -0.43, "least_direct_gap_slope_with_log_volume_eV": -1.77, "hydrostatic_bulk_modulus_GPa": 111}, "structure": {"cell": {"a": 6.102, "b": 6.048, "c": 10.448, "beta": 125.04}, "sites": [["Ba", "4e", 0.2572, 0.0186, 0.7512], ["Sr", "2a", 0, 0, 0], ["Mo", "2d", 0.5, 0, 0.5], ["O", "4e", 0.2116, 0.0118, 0.2812], ["O", "4e", 0.298, 0.7023, 0.0367], ["O", "4e", 0.343, 0.2446, 0.5393]], "relaxed_in": "r²SCAN", "starting_structure": "a calculated one from the Alexandria database"}, "ground_state": {"method": "r²SCAN", "program": "dft", "energy_above_hull_meV_per_atom": 0, "band_gap_eV": 2.64, "magnetic_order": "none"}, "notes_on_the_results": {"notes": ["With 2% less and more volume (steps of 0.02 in ln V), and the shape and atoms relaxed, the pressure changes by +2.32 and −2.12 GPa, which is a bulk modulus of 111 GPa. Each 1% of volume changes a by 0.20%, b by 0.42% and c by 0.34%, and the angles too.", "The r²SCAN gap changes by +7 meV when squeezed and by −10 meV when stretched, so dE/d ln V is −0.43 eV and dE/dP is 3.9 meV per GPa.", "The least direct gap changes by +36 meV when squeezed and by −35 meV when stretched, so its dE/d ln V is −1.77 eV and its dE/dP is 15.9 meV per GPa.", "A slope of under 1 eV in the volume is within the method's error, so even its sign is unsure."]}, "run_times": {"this_property": ["r²SCAN relaxation in a fixed cell, 7 runs (20 atoms, 108 k-points): from 12 s to 36 s (both of those: 3 steps) on 16 vCPUs, summing to 2.7 min.", "r²SCAN single point with band energies, 3 runs (20 atoms, 36 k-points): from 10 s (bands at 49 k-points) to 15 s (bands at 80 k-points) on 16 vCPUs (AMD EPYC), summing to 36 s.", "Together these used 53 vCPU-minutes."]}}